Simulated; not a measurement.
{"formula": "CuZr2S4", "space_group": "Fd-3m", "property": "Bader charges", "method": {"name": "r²SCAN, with Bader's analysis of the density", "program": "our DFT code", "known_error": "In our tests on over 100 crystals, our DFT code's and VASP's mean charges of an element differed by 0.01 e in the median, and by about 0.3 e at most, in perchlorates, where our DFT code's match a calculation with all the electrons."}, "notes": ["A Bader charge is not an oxidation state: in a salt it's usually smaller, and in an alloy it also counts how the atoms share the space.", "Our own script averages the atoms' charges, and gives any maximum of the density on a bond between two like atoms of a non-metal or metalloid to those atoms.", "Electrons between the atoms, as in an electride, count as an atom's unless the density has a maximum there."], "values": {"mean_charges_e": {"Cu": 0.61, "Zr": 2.06, "S": -1.18}, "mean_basin_volumes_Å3": {"Cu": 13.9, "Zr": 12.9, "S": 25.3}}, "structure": {"origin_choice": 2, "cell": {"a": 10.403}, "sites": [["Cu", "8a", 0.125, 0.125, 0.125], ["Zr", "16d", 0.5, 0.5, 0.5], ["S", "32e", 0.2514, 0.2514, 0.2514]], "relaxed_in": "r²SCAN", "starting_structure": "a calculated one from the Materials Project"}, "ground_state": {"method": "r²SCAN", "program": "our DFT code", "energy_above_hull_meV_per_atom": 0, "magnetic_order": "none"}, "run_times": {"this_property": ["Our DFT code, r²SCAN single point with Bader charges (14 atoms, 7×7×7 k-mesh): 12 s on 4 vCPUs (AMD EPYC)."]}}